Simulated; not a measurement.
{"formula": "VWMo3", "space_group": "Cmcm", "property": "Bader charges", "method": {"name": "r²SCAN, with Bader's analysis of the density", "program": "our DFT code", "known_error": "In our tests on over 100 crystals, our DFT code's and VASP's mean charges of an element differed by 0.01 e in the median, and by about 0.3 e at most, in perchlorates, where our DFT code's match a calculation with all the electrons."}, "notes": ["Sites are numbered by element in the order of the structure's list, and are given only where an element's atoms differ by 0.05 e or more.", "A Bader charge is not an oxidation state: in a salt it's usually smaller, and in an alloy it also counts how the atoms share the space.", "Our own script averages the atoms' charges, and gives any maximum of the density on a bond between two like atoms of a non-metal or metalloid to those atoms.", "Electrons between the atoms, as in an electride, count as an atom's unless the density has a maximum there.", "The values leave out spin–orbit coupling."], "structure": {"cell": {"a": 4.415, "b": 15.594, "c": 4.415}, "sites": [["V", "4c", 0, 0.2496, 0.25], ["W", "4c", 0, 0.0518, 0.25], ["Mo", "4c", 0, 0.448, 0.25], ["Mo", "4c", 0, 0.652, 0.25], ["Mo", "4c", 0, 0.8481, 0.25]], "relaxed_in": "r²SCAN", "starting_structure": "a calculated one from the Alexandria database"}, "values": {"mean_charges_e": {"V": 0.71, "W": -0.19, "Mo": -0.17}, "charges_of_unlike_sites_e": {"Mo1": 0.07, "Mo2": -0.3, "Mo3": -0.28}, "mean_basin_volumes_Å3": {"V": 10.9, "W": 16.7, "Mo": 16.1}}, "ground_state": {"method": "r²SCAN", "program": "our DFT code", "energy_above_hull_meV_per_atom": 7, "magnetic_order": "none"}, "run_times": {"this_property": ["Our DFT code, r²SCAN single point with Bader charges (10 atoms, 576 k-points): 51 s on 4 vCPUs (AMD EPYC)."]}}